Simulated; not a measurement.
{"formula": "Mg3CrN4", "space_group": "Pmn2_1", "property": "Seebeck coefficient against doping and temperature", "of": {"carriers": "holes"}, "method": {"name": "Boltzmann equation at a constant relaxation time, on HSE06's bands with spin–orbit coupling, as our own script fitted them to its levels and r²SCAN's", "program": "The DFT code and BoltzTraP2 26.3.1", "known_error": "In our only tests with gaps over 1 eV in r²SCAN, on three oxides and TiCoSb, whose gaps reach 2.2 eV, it fell short of all 14 measured coefficients, typically by a third."}, "notes": ["BoltzTraP2 interpolated the bands from 176 k-points that symmetry leaves distinct, and misses further points near the edges by about 1 meV.", "Each mass is that of one parabolic band with as many holes and the same conductivity or Seebeck coefficient.", "The values without an axis are for grains of all orientations side by side.", "While one sign of carrier conducts, the coefficient depends on how the relaxation time changes with energy, and not on its length. The second set of values has scattering in proportion to the density of states, which in doped crystals missed measurements by more, nearly always falling short, and sometimes had the wrong sign.", "Doping only moves the Fermi level in the static crystal's bands, which is crude at 10²¹ per cm³. Phonon drag and polarons are left out, and whether the crystal can be so doped or so heated isn't calculated.", "The remaining notes are on the crystal's structure and ground state.", "The gap in r²SCAN is typically 20 to 30% too narrow, by our tests."], "caution": "Some of these results are doubtful; see the notes after them.", "structure": {"cell": {"a": 6.556, "b": 5.678, "c": 5.147}, "sites": [["Mg", "2a", 0, 0.1525, 0], ["Mg", "4b", 0.247, 0.3282, 0.4983], ["Cr", "2a", 0, 0.8259, 0.4885], ["N", "2a", 0, 0.1176, 0.5916], ["N", "2a", 0, 0.8214, 0.1561], ["N", "4b", 0.2215, 0.6821, 0.5934]], "relaxed_in": "r²SCAN", "starting_structure": "a calculated one from the Alexandria database"}, "values": {"net_doping_per_cm3": [1e+18, 1e+19, 1e+20, 1e+21], "seebeck_coefficient_microvolt_per_K": {"300 K": [638, 442, 256, 110], "600 K": [759, 561, 365, 183], "900 K": [819, 620, 423, 232]}, "seebeck_coefficient_with_scattering_by_density_of_states_microvolt_per_K": {"300 K": [520, 325, 151, 25], "600 K": [656, 458, 264, 93], "900 K": [732, 534, 337, 153]}, "seebeck_coefficient_by_axis_microvolt_per_K": {"a": {"300 K": [628, 431, 244, 91], "600 K": [738, 540, 344, 162], "900 K": [798, 600, 402, 211]}, "b": {"300 K": [621, 424, 240, 100], "600 K": [742, 544, 348, 168], "900 K": [805, 607, 409, 219]}, "c": {"300 K": [671, 474, 285, 135], "600 K": [789, 590, 394, 207], "900 K": [841, 643, 445, 252]}}, "conductivity_over_relaxation_time_1e18_per_ohm_m_s": {"300 K": [0.017, 0.17, 1.7, 13], "600 K": [0.011, 0.11, 1.1, 9.5], "900 K": [0.0081, 0.081, 0.81, 7.4]}, "conductivity_over_relaxation_time_by_axis_1e18_per_ohm_m_s": {"a": {"300 K": [0.021, 0.2, 2.0, 14], "600 K": [0.012, 0.12, 1.1, 9.2], "900 K": [0.0077, 0.077, 0.76, 6.6]}, "b": {"300 K": [0.016, 0.16, 1.5, 11], "600 K": [0.009, 0.09, 0.88, 7.1], "900 K": [0.006, 0.06, 0.59, 5.3]}, "c": {"300 K": [0.015, 0.15, 1.6, 15], "600 K": [0.013, 0.13, 1.3, 12], "900 K": [0.011, 0.11, 1.1, 10]}}, "fermi_level_below_the_valence_band_top_eV": {"300 K": [-0.11, -0.05, 0.01, 0.1], "600 K": [-0.32, -0.2, -0.08, 0.06], "900 K": [-0.55, -0.37, -0.19, 0.0]}, "conductivity_mass_in_electron_masses": {"300 K": [1.6, 1.6, 1.7, 2.1], "600 K": [2.5, 2.5, 2.5, 3.0], "900 K": [3.5, 3.5, 3.5, 3.8]}, "seebeck_mass_in_electron_masses": {"300 K": [3.1, 3.1, 3.3, 4.1], "600 K": [3.9, 3.9, 3.9, 4.1], "900 K": [4.1, 4.1, 4.1, 4.2]}, "highest_power_factor_over_relaxation_time_1e10_W_per_m_K2_s": {"300 K": 17, "600 K": 32, "900 K": 39}, "doping_at_that_power_factor_per_cm3": {"300 K": 7e+20, "600 K": 1e+21, "900 K": 1e+21}, "seebeck_coefficient_at_that_power_factor_microvolt_per_K": {"300 K": 128, "600 K": 183, "900 K": 232}, "gap_of_these_bands_eV": 2.91}, "ground_state": {"method": "r²SCAN", "program": "dft", "energy_above_hull_meV_per_atom": 0, "magnetic_order": "none"}, "notes_on_the_results": {"notes": ["The bands are r²SCAN's, corrected by a fit to HSE06's own levels at 40 k-points. Near the edges the fit misses a point that is left out of it by about 3 meV, on average.", "The bands have a gap of 2.91 eV, against a gap of 2.03 eV in r²SCAN with spin–orbit coupling.", "Within 0.3 eV of their top, the valence bands have maxima at the zone-boundary point k = (0, 0.5, 0) (one valley), at a point near k = (0, 0, 0.36) (2 valleys, 0.03 eV lower) and at the zone-boundary point k = (0.5, 0, 0.5) (one valley, shared by 2 bands, 0.12 eV lower). Here k is in the reciprocal axes of the conventional cell. Valleys with a barrier of under 15 meV between them count as one.", "The highest power factor is sought among the dopings of 10¹⁷ to 10²¹ per cm³ that give the coefficient the carriers' own sign, and leave the Fermi level within 0.5 eV of the gap. At 600 and 900 K it is still rising at one of those limits."]}, "run_times": {"this_property": ["r²SCAN+SOC single point with band energies, 6 runs (16 atoms, 48 k-points): from 11 s (bands at 7 k-points) to 69 s (bands at 69 k-points) on 16 vCPUs, summing to 2.5 min.", "Gaussian-process model of a hybrid's correction to the bands, 3 runs: 2 to 4 s each on 4 vCPUs (AMD EPYC), summing to 8 s.", "HSE06+SOC single point with band energies, 2 runs (16 atoms, 24 k-points, light settings): 2.1 min (bands at 12 k-points) and 2.8 min (bands at 18 k-points) on 16 vCPUs.", "BoltzTraP2, band interpolation and Boltzmann transport (16 atoms, 22 bands, 176 irreducible k-points): 13 s on 4 vCPUs (AMD EPYC).", "BoltzTraP2, band interpolation and search for valleys (16 atoms, 22 bands, 176 irreducible k-points): 5 s on 4 vCPUs (AMD EPYC).", "Together these used 2.0 vCPU-hours."]}}